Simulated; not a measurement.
{"formula": "Rb4OF2", "space_group": "Pbam", "property": "orbital make-up of the electronic states", "method": {"name": "r²SCAN+rVV10, with Löwdin's projections of the states", "program": "our DFT code", "known_error": "In our tests on 61 crystals, our DFT code and VASP agreed within 0.05 eV on a centre and 1 point on a share nine times in ten, but another choice of orbitals often changes a share by 10 to 60% of itself, and typically moves a centre by 0.1 eV, or by 0.3 for an early metal's d and 0.7 for a metal's p."}, "notes": ["Our DFT code projects the states on free atoms' orbitals, made orthogonal by Löwdin's method, and our own script averages over energy, so counts and shares are approximate.", "A shell's centre is the mean energy of the middle 80% of its filled states, over all its element's atoms, and its marks are the means around their 10% and 90% points. Its count includes its share of the bonds, so a formally empty shell has one too.", "What a shell has below the lowest energy that is counted, as in the 2s bands of N, O and F, is left out, so its count can be short.", "Energies are from the valence-band top, and states are counted down to −12 eV, or −17 for Rb 4p. A shell may have gaps between its marks, so its centre is a mean and needn't be a level. Weight in a distant band can pull a mark far out, and the centre too.", "The shares of the highest filled and the lowest empty state are means over any states that are degenerate with them. Those within 0.3 eV can differ, since a flatter band nearby can outweigh that state.", "These states are calculated without spin–orbit coupling, which would split Rb 4p.", "The remaining notes are on the crystal's structure and ground state.", "The gap in r²SCAN+rVV10 is typically 20 to 30% too narrow, by our tests."], "caution": "Some of these results are doubtful; see the notes after them.", "structure": {"cell": {"a": 6.962, "b": 11.497, "c": 4.138}, "sites": [["Rb", "4g", 0.1416, 0.2137, 0], ["Rb", "4h", 0.2453, 0.9598, 0.5], ["O", "2a", 0, 0, 0], ["F", "4h", 0.0838, 0.6875, 0.5]], "relaxed_in": "r²SCAN+rVV10", "starting_structure": "a calculated one from the Alexandria database"}, "values": {"filled_shells": {"Rb 4p": {"electrons_per_atom": 6.0, "centre_eV": -10.99, "lower_mark_eV": -11.5, "upper_mark_eV": -10.6}, "O 2p": {"electrons_per_atom": 5.4, "centre_eV": -0.2, "lower_mark_eV": -0.5, "upper_mark_eV": -0.1}, "F 2p": {"electrons_per_atom": 5.8, "centre_eV": -4.11, "lower_mark_eV": -4.3, "upper_mark_eV": -3.9}}, "shares_within_0.3_eV_of_the_valence_band_top_percent": {"O 2p": 90, "the rest": 10}, "shares_within_0.3_eV_of_the_conduction_band_bottom_percent": {"O 2p": 2, "F 2p": 1, "the rest": 97}, "shares_of_the_highest_filled_state_percent": {"O 2p": 93, "the rest": 7}, "shares_of_the_lowest_empty_state_percent": {"the rest": 100}}, "ground_state": {"method": "r²SCAN+rVV10", "program": "our DFT code", "energy_above_hull_meV_per_atom": 15, "magnetic_order": "none"}, "notes_on_the_results": {"notes": ["The highest energy at which Rb 4p holds most of the states is −10.44 eV, and the next band begins 6.00 eV above that.", "The rest of the states lies in shells that aren't named, such as most elements' outer s, or in no orbital, as between the atoms. At the conduction-band bottom it is so large that the named shells are a poor description. Most metals' empty p shells aren't projected on, so their neighbours' counts and shares take in part of that weight."]}, "run_times": {"this_property": ["Our DFT code, r²SCAN+rVV10 single point with density of states (14 atoms, 72 k-points, 560-point k-mesh for the density of states): 42 s on 16 vCPUs (Intel Xeon)."]}}